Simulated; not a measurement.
{"formula": "Zr2CuAu", "space_group": "P4mm", "property": "plasma frequency and Fermi velocity", "method": {"name": "r²SCAN", "program": "The DFT code and BoltzTraP2 26.3.1", "known_error": "In our tests on 28 metals, its plasma frequencies missed the measured ones by 13% in the median and were mostly too high, most of all in the magnets Fe and FeSn, at 1.7 and 2.6 times the measured."}, "notes": ["BoltzTraP2 interpolated the bands from 252 irreducible k-points. The sums over the Fermi surface are at 300 K, without spin–orbit coupling. The plasma frequency is Drude's, unscreened. All electrons are taken to have one mean free path λ, which isn't calculated. Correlations that make electrons heavier are left out."], "structure": {"cell": {"a": 3.421, "c": 6.383}, "sites": [["Zr", "1a", 0, 0, 0], ["Zr", "1b", 0.5, 0.5, 0.308], ["Cu", "1a", 0, 0, 0.5348], ["Au", "1b", 0.5, 0.5, 0.7569]], "relaxed_in": "r²SCAN", "starting_structure": "a calculated one from the Open Quantum Materials Database"}, "values": {"plasma_frequency_eV": 4.6, "rms_fermi_velocity_1e5_m_per_s": 5.27, "resistivity_times_mean_free_path_1e-16_ohm_m2": 12.6, "lowest_plasma_frequency_eV": 4.16, "highest_plasma_frequency_eV": 4.8, "resistivity_times_mean_free_path_along_best_axis_1e-16_ohm_m2": 11.5, "resistivity_times_mean_free_path_along_worst_axis_1e-16_ohm_m2": 15.9}, "ground_state": {"method": "r²SCAN", "program": "dft", "energy_above_hull_meV_per_atom": 26, "magnetic_order": "none"}, "notes_on_the_results": {"notes": ["The plasma frequency is 4.80 eV in the ab plane and 4.16 along c, with a root mean square of 4.60. On their own k-mesh, these sums have 0.54 states per eV and atom at the Fermi level.", "The resistivity times λ is 11.5 × 10⁻¹⁶ Ω m² in the ab plane and 15.9 along c, with a harmonic mean of 12.6."]}, "run_times": {"this_property": ["r²SCAN single point with band energies, 3 runs (4 atoms, 576 k-points): from 11 s (bands at 105 k-points) to 21 s (bands at 320 k-points) on 4 vCPUs (AMD EPYC), summing to 48 s.", "BoltzTraP2, band interpolation and Boltzmann transport, 2 runs (4 atoms, 2 bands): 5 s (105 irreducible k-points) and 6 s (252 irreducible k-points) on 4 vCPUs (AMD EPYC).", "Together these used 3.9 vCPU-minutes."]}}